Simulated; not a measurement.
{"formula": "Na3(CO3)F", "space_group": "R-3c", "property": "electric field gradients and quadrupole couplings", "method": {"name": "r²SCAN", "program": "dft", "known_error": "In our tests on 74 crystals, 83 quadrupole couplings of various elements lay typically 10% from the measured ones, and within 25% four times in five, though small ones can be far off."}, "notes": ["The gradients are for atoms at rest. Vzz is the tensor's principal value of largest size. A coupling is the size of eQVzz/h, for the isotope's tabulated quadrupole moment Q (Stone, IAEA, INDC(NDS)-0833, 2021).", "The remaining notes are on the crystal's structure and ground state.", "The gap in r²SCAN is typically 20 to 30% too narrow, by our tests."], "caution": "Some of these results are doubtful; see the notes after them.", "values": {"sites": {"Na": {"Vzz_1e21_V_per_m2": -0.83, "asymmetry": 0.57, "Vzz_axis": "at 13° to its shortest bond (to F)", "isotope": "23Na", "quadrupole_coupling_size_MHz": 2.08, "highest_NQR_line_MHz": 1.09}, "C": {"Vzz_1e21_V_per_m2": 3.09, "asymmetry": 0.0}, "O": {"Vzz_1e21_V_per_m2": -12.6, "asymmetry": 0.96, "isotope": "17O", "quadrupole_coupling_size_MHz": 7.8, "highest_NQR_line_MHz": 2.08}, "F": {"Vzz_1e21_V_per_m2": 1.01, "asymmetry": 0.0}}}, "structure": {"cell": {"a": 6.647, "c": 14.029}, "sites": [["Na", "18e", 0.4276, 0, 0.25], ["C", "6a", 0, 0, 0.25], ["O", "18e", 0.8057, 0, 0.25], ["F", "6b", 0, 0, 0]], "relaxed_in": "r²SCAN", "starting_structure": "a calculated one, made by putting other elements into a structure from the Materials Project or the Crystallography Open Database and relaxing it with the learned potential PET-OMat"}, "ground_state": {"method": "r²SCAN", "program": "dft", "energy_above_hull_meV_per_atom": 7, "magnetic_order": "none"}, "notes_on_the_results": {"notes": ["Where the asymmetry is near 1, Vzz's sign and axis say little."]}, "run_times": {"this_property": ["r²SCAN single point with electric field gradients (16 atoms, 6×6×6 k-mesh): 8 s on 4 vCPUs (Intel Xeon)."]}}